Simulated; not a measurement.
{"formula": "Mg6AgIn3", "space_group": "P2_1/m", "property": "electric field gradients and quadrupole couplings", "method": {"name": "r²SCAN", "program": "dft", "known_error": "In our tests on 74 crystals, 83 quadrupole couplings of various elements lay typically 10% from the measured ones, and within 25% four times in five, though small ones can be far off."}, "notes": ["The gradients are for atoms at rest. Vzz is the tensor's principal value of largest size. A coupling is the size of eQVzz/h, for the isotope's tabulated quadrupole moment Q (Stone, IAEA, INDC(NDS)-0833, 2021). A site's number counts its element's sites in the structure's order.", "Spin–orbit coupling is left out, which can move the gradients at and beside In. In our tests it moved some heavy elements' by next to nothing, and Bi's in Bi₂Se₃ by over half."], "caution": "Some of these results are doubtful; see the notes after them.", "structure": {"cell": {"a": 9.77, "b": 4.432, "c": 10.003, "beta": 91.98}, "sites": [["Mg", "2e", 0.0519, 0.25, 0.3918], ["Mg", "2e", 0.1477, 0.25, 0.6983], ["Mg", "2e", 0.2237, 0.25, 0.9941], ["Mg", "2e", 0.4494, 0.25, 0.5986], ["Mg", "2e", 0.6574, 0.25, 0.1977], ["Mg", "2e", 0.8673, 0.25, 0.8193], ["Ag", "2e", 0.944, 0.25, 0.1141], ["In", "2e", 0.3494, 0.25, 0.2951], ["In", "2e", 0.5472, 0.25, 0.9002], ["In", "2e", 0.7565, 0.25, 0.499]], "relaxed_in": "r²SCAN", "starting_structure": "a calculated one from the Alexandria database"}, "values": {"sites": {"Mg1": {"Vzz_1e21_V_per_m2": -0.54, "asymmetry": 0.57, "isotope": "25Mg", "quadrupole_coupling_size_MHz": 2.59, "highest_NQR_line_MHz": 0.737}, "Mg2": {"Vzz_1e21_V_per_m2": -0.18, "asymmetry": 0.13, "isotope": "25Mg", "quadrupole_coupling_size_MHz": 0.852, "highest_NQR_line_MHz": 0.255}, "Mg3": {"Vzz_1e21_V_per_m2": 0.3, "asymmetry": 0.64, "isotope": "25Mg", "quadrupole_coupling_size_MHz": 1.44, "highest_NQR_line_MHz": 0.405}, "Mg4": {"Vzz_1e21_V_per_m2": 0.24, "asymmetry": 0.72, "isotope": "25Mg", "quadrupole_coupling_size_MHz": 1.17, "highest_NQR_line_MHz": 0.325}, "Mg5": {"Vzz_1e21_V_per_m2": -0.3, "asymmetry": 1.0, "isotope": "25Mg", "quadrupole_coupling_size_MHz": 1.43, "highest_NQR_line_MHz": 0.379}, "Mg6": {"Vzz_1e21_V_per_m2": -0.23, "asymmetry": 0.98, "isotope": "25Mg", "quadrupole_coupling_size_MHz": 1.12, "highest_NQR_line_MHz": 0.297}, "Ag": {"Vzz_1e21_V_per_m2": 1.3, "asymmetry": 0.94}, "In1": {"Vzz_1e21_V_per_m2": -3.78, "asymmetry": 0.41, "Vzz_axis": "at 46° to its shortest bond (to Mg)", "isotope": "115In", "quadrupole_coupling_size_MHz": 70.6, "highest_NQR_line_MHz": 11.6}, "In2": {"Vzz_1e21_V_per_m2": -1.75, "asymmetry": 0.0, "Vzz_axis": "at 49° to its shortest bond (to Mg)", "isotope": "115In", "quadrupole_coupling_size_MHz": 32.6, "highest_NQR_line_MHz": 5.44}, "In3": {"Vzz_1e21_V_per_m2": 2.67, "asymmetry": 0.02, "Vzz_axis": "at 88° to its shortest bond (to Mg)", "isotope": "115In", "quadrupole_coupling_size_MHz": 49.9, "highest_NQR_line_MHz": 8.31}}}, "ground_state": {"method": "r²SCAN", "program": "dft", "energy_above_hull_meV_per_atom": 36, "magnetic_order": "none"}, "notes_on_the_results": {"notes": ["At In1, a coarser mesh of k-points changes the gradient by 6%.", "At In3, a coarser mesh of k-points changes the gradient by 13%.", "By Löwdin's projections, In1's p orbital along the axis of Vzz holds 1.18 electrons, and the two across it 0.82 each on average; In2's p orbital along the axis of Vzz holds 1.14 electrons, and the two across it 0.85 each on average; In3's p orbital along the axis of Vzz holds 1.02 electrons, and the two across it 1.13 each on average. These counts move charge from anions to cations, so they compare only between sites with like neighbours, and to about 0.03 electron. In our tests such counts followed large changes of a gradient, but not always those of about 10%.", "At Mg1, Mg2, Mg3, Mg4, Mg5, Mg6 and Ag, a coarser mesh of k-points may change the gradient by up to a quarter, or by 0.04 × 10²¹ V/m² where it is small.", "Where the asymmetry is near 1, Vzz's sign and axis say little."]}, "run_times": {"this_property": ["r²SCAN single point with electric field gradients, 2 runs (20 atoms): 25 s (216 k-points) and 29 s (440 k-points) on 16 vCPUs.", "r²SCAN single point (20 atoms, 216 k-points): 35 s on 16 vCPUs (Intel Xeon).", "Together these used 24 vCPU-minutes."]}}